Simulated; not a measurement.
{"material": "V on GaSb(110)", "family": "semiconductors under one contact", "design": {"semiconductor": "GaSb", "face": "(110)", "contact": "V"}, "name": "V on GaSb(110)", "semiconductor": "GaSb", "semiconductor_face": "(110)", "contact": "V", "contact_structure": "bcc", "contact_space_group": "Im-3m", "spin": "none, so any magnetic order is left out", "terminating_element": null, "segregated_element": null, "method": "Periodic cells of alternating semiconductor and contact, each with two interfaces and its own orientation of the contact, which takes the strain. The learned potential PET-MAD chose each cell's endings and arrangement. Our DFT code then relaxed all but the semiconductor's middle in r²SCAN (PAW, 480 eV). A barrier joins r²SCAN's Fermi level to the bulk's HSE06 band edges through the electrostatic potential in that middle, with spin–orbit coupling in the valence edge. It and the interface energy are means of the cell's two interfaces. The interface energy is against the bulk semiconductor and the strained contact, whose strain energy is the learned potential's, at the chemical potentials given, which are in the middle of any range that is left free, and against the pure element for any added atoms. That with no reservoir has each cell at the potentials that favour it least, of those that the two crystals allow. A relaxation has settled once its forces are under 0.12 eV/Å and the next step promises under 0.03 eV, or once they are under 0.35 eV/Å and two steps have gained under 0.03 eV.", "check_against_measurements": {"summary": "The calculated electron barriers were compared with 84 published values, for cleanly laid metals and a few silicides on 16 semiconductors, and their difference between two semiconductors under one contact was 0.42 eV off (root mean square), or 0.38 eV without two partly finished cases. Diamond, SiC, GaN and ZnO were then set aside, as their barriers had been 0.6 to 1.2 eV off in separate checks of changing the contact, and on the other eleven it was 0.30 eV off, against 0.58 eV for predicting none, with barriers that were 0.16 eV too low on average, and nearly 0.4 eV on ZnS, ZnTe and CdTe. The difference between two contacts on one III–V crystal was worse than predicting none, and so was that between two nitrides or other such compounds on Si or Ge. On Ge, counting a later comparison, six of the seven contacts that were calculated under 0.35 eV measure 0.49 to 0.60. The ordered alloys, InAs, GaSb, AlSb, AlP, BP, BAs, BeTe, CdSe, the polar faces of CdS, compound contacts on any of these but Si and Ge, hole barriers, interface energies and the effect of changing the face are unchecked.", "properties": {"electron barrier": {"bar": "missed, with an error in a change of 0.42 eV, against a bar of 0.40 and 1.50 for predicting no change, once two partly finished cases are counted", "least_change_taken_as_resolved": "0.45 eV"}}, "failed": {"a barrier's change between two contacts on one III–V crystal": "an error in a change of 0.22 eV, against a bar of 0.40 and 0.17 for predicting no change", "a barrier's change between two nitrides or other such compounds on Si or Ge": "an error in a change of 0.36 eV, against a bar of 0.40 and 0.26 for predicting no change"}}, "notes": ["every interface is clean and at 0 K; the search lets the outer 3 to 4 Å of each crystal mix, which for a reactive metal can take up most or all of the contact, as that may be only 11 Å thick", "the search is short and can miss the lowest arrangement, and the barriers have no image lowering or band bending", "the k-mesh is shifted to leave out the zone's centre, so states at a band's very edge aren't sampled; a negative barrier means that the Fermi level lies in the band, and its size is rough", "VASP supplied the band edges' small steps from the k-mesh to the true extrema, and the spin–orbit shift"], "caution": "Some of these results are doubtful; see the notes after them.", "electron_barrier_eV": 0.16, "hole_barrier_eV": 0.37, "hse06_band_gap_eV": 0.54, "interface_energy_J_per_m2": 0.62, "interface_energy_with_no_reservoir_J_per_m2": 0.69, "values_are": "means over the cells", "cells_without_a_result": 0, "barrier_standard_error_eV": 0.1, "barrier_standard_error_is": "from the 0.14 eV by which such a contact's cells usually scatter", "chemical_potentials_against_the_elements_eV": {"Ga": -0.23, "Sb": -0.23, "V": 0.0}, "cells": [{"contact_face": "(100)", "contact_strains_percent": [2.8, -3.1], "area_angstrom2": 53.2, "formula": "Ga27Sb25V54", "electron_barrier_eV": 0.2, "hole_barrier_eV": 0.33, "interface_energy_J_per_m2": 0.48, "rough_electron_barriers_at_the_semiconductors_upper_and_lower_faces_from_the_field_in_its_middle_eV": [0.07, 0.34], "k_mesh": [4, 4, 1], "largest_force_eV_per_angstrom": 0.093, "relaxation_settled": true, "thickest_mixed_layer_angstrom": 0.0, "contact_atoms": 54, "contact_atoms_over_3.6_angstrom_from_the_semiconductors": 30, "structure_from_the_learned_potential": {"lattice_angstrom": [[0.0, 6.132, 0.0], [-8.672, 0.0, 0.0], [-2.791, 3.039, 40.344]], "species": ["V", "V", "V", "V", "V", "V", "V", "V", "V", "V", "V", "V", "V", "V", "V", "V", "V", "V", "Ga", "Ga", "Ga", "Ga", "Sb", "Sb", "Sb", "Sb", "Ga", "Ga", "Ga", "Sb", "Sb", "Ga", "Sb", "Sb", "Ga", "Ga", "Sb", "Sb", "Ga", "Ga", "Sb", "Sb", "Ga", "Ga", "Sb", "Sb", "Ga", "Ga", "Sb", "Sb", "Ga", "Ga", "Sb", "Sb", "Ga", "Ga", "Ga", "Sb", "Ga", "Sb", "Ga", "Ga", "Sb", "Sb", "Sb", "Sb", "Sb", "Ga", "Ga", "Ga", "V", "V", "V", "V", "V", "V", "V", "V", "V", "V", "V", "V", "V", "V", "V", "V", "V", "V", "V", "V", "V", "V", "V", "V", "V", "V", "V", "V", "V", "V", "V", "V", "V", "V", "V", "V"], "cartesian_positions_angstrom": [[-1.107, 3.691, -17.082], [-1.106, 0.622, -17.079], [-6.881, 3.696, -17.063], [-6.884, 0.616, -17.058], [-3.992, 3.687, -17.033], [-3.991, 0.627, -17.023], [-5.45, 2.154, -15.549], [-8.322, 2.151, -15.577], [-2.557, 2.157, -15.551], [-8.325, 5.226, -15.568], [-5.423, 5.232, -15.516], [-2.57, 5.232, -15.528], [-1.124, 3.735, -14.21], [-1.108, 0.579, -14.153], [-6.829, 3.763, -14.116], [-6.871, 0.55, -14.085], [-4.056, 3.594, -14.045], [-4.031, 0.716, -14.032], [-8.343, 2.197, -12.85], [-2.578, 5.202, -12.734], [-8.358, 5.216, -12.503], [-5.392, 5.231, -12.487], [-2.411, 2.16, -12.226], [-5.66, 2.135, -12.126], [-8.62, 4.537, -9.854], [-4.381, 4.8, -9.778], [-2.244, 3.195, -9.701], [-6.38, 3.089, -9.603], [-0.012, 6.079, -7.654], [-2.157, 1.544, -7.613], [-6.517, 1.483, -7.544], [-4.323, 0.043, -7.543], [-4.336, 4.599, -5.42], [0.0, 4.599, -5.42], [-2.168, 3.066, -5.42], [-6.504, 3.066, -5.42], [-2.168, 1.533, -3.252], [-6.504, 1.533, -3.252], [0.0, 0.0, -3.252], [-4.336, 0.0, -3.252], [0.0, 4.599, -1.084], [-4.336, 4.599, -1.084], [-6.504, 3.066, -1.084], [-2.168, 3.066, -1.084], [-6.504, 1.533, 1.084], [-2.168, 1.533, 1.084], [-4.336, 0.0, 1.084], [0.0, 0.0, 1.084], [-4.336, 4.599, 3.252], [0.0, 4.599, 3.252], [-2.168, 3.066, 3.252], [-6.504, 3.066, 3.252], [-2.168, 1.533, 5.42], [-6.504, 1.533, 5.42], [0.0, 0.0, 5.42], [-4.336, 0.0, 5.42], [-6.513, 3.078, 7.563], [-4.343, 4.564, 7.563], [-2.154, 3.068, 7.606], [-8.661, 4.619, 7.625], [-4.497, 0.028, 9.645], [-8.546, 0.107, 9.747], [-2.207, 1.422, 9.728], [-6.462, 1.764, 9.848], [-5.094, 5.164, 12.172], [-8.407, 5.189, 12.272], [-2.436, 2.12, 12.584], [-5.5, 2.12, 12.678], [-8.128, 2.089, 12.932], [-2.454, 5.206, 13.038], [-6.769, 3.823, 14.157], [-6.733, 0.394, 14.167], [-3.998, 3.609, 14.247], [-4.01, 0.636, 14.261], [-0.946, 3.63, 14.309], [-0.948, 0.607, 14.344], [-5.373, 2.125, 15.665], [-8.205, 2.121, 15.685], [-2.459, 5.184, 15.717], [-2.459, 2.126, 15.721], [-8.228, 5.18, 15.749], [-5.332, 5.181, 15.753], [-6.79, 3.65, 17.191], [-6.786, 0.587, 17.196], [-3.892, 3.646, 17.218], [-3.892, 0.599, 17.223], [-1.009, 3.649, 17.239], [-1.007, 0.591, 17.241], [-2.452, 5.187, 18.755], [-8.219, 5.186, 18.759], [-5.346, 5.188, 18.749], [-2.451, 2.123, 18.756], [-8.221, 2.122, 18.744], [-5.344, 2.122, 18.736], [-3.898, 3.656, 20.252], [-0.996, 3.656, 20.255], [-6.783, 3.656, 20.258], [-3.898, 0.592, 20.253], [-0.996, 0.591, 20.254], [-6.783, 0.592, 20.258], [-5.346, 2.128, 21.761], [-2.443, 2.127, 21.746], [-8.222, 2.127, 21.768], [-5.347, 5.192, 21.752], [-2.443, 5.191, 21.748], [-8.221, 5.193, 21.761]]}, "structure_relaxed_in_r2scan": {"lattice_angstrom": [[0.0, 6.132, 0.0], [-8.672, 0.0, 0.0], [-2.917, 3.03, 40.23]], "species": ["V", "V", "V", "V", "V", "V", "V", "V", "V", "V", "V", "V", "V", "V", "V", "V", "V", "V", "Ga", "Ga", "Ga", "Ga", "Sb", "Sb", "Sb", "Sb", "Ga", "Ga", "Ga", "Sb", "Sb", "Ga", "Sb", "Sb", "Ga", "Ga", "Sb", "Sb", "Ga", "Ga", "Sb", "Sb", "Ga", "Ga", "Sb", "Sb", "Ga", "Ga", "Sb", "Sb", "Ga", "Ga", "Sb", "Sb", "Ga", "Ga", "Ga", "Sb", "Ga", "Sb", "Ga", "Ga", "Sb", "Sb", "Sb", "Sb", "Sb", "Ga", "Ga", "Ga", "V", "V", "V", "V", "V", "V", "V", "V", "V", "V", "V", "V", "V", "V", "V", "V", "V", "V", "V", "V", "V", "V", "V", "V", "V", "V", "V", "V", "V", "V", "V", "V", "V", "V", "V", "V"], "cartesian_positions_angstrom": [[-0.952, 3.695, -17.031], [-0.95, 0.628, -17.019], [-6.735, 3.705, -16.974], [-6.732, 0.616, -16.96], [-3.86, 3.688, -16.996], [-3.855, 0.63, -16.982], [-5.408, 2.15, -15.52], [-8.285, 2.154, -15.56], [-2.509, 2.153, -15.577], [-8.284, 5.224, -15.582], [-5.372, 5.222, -15.469], [-2.528, 5.224, -15.569], [-1.206, 3.708, -14.21], [-1.196, 0.59, -14.162], [-6.959, 3.785, -14.11], [-6.977, 0.513, -14.082], [-4.119, 3.565, -14.106], [-4.104, 0.735, -14.076], [-8.425, 2.167, -12.792], [-2.687, 5.201, -12.758], [-8.5, 5.222, -12.447], [-5.404, 5.213, -12.468], [-2.481, 2.151, -12.242], [-5.743, 2.125, -12.174], [-8.637, 4.542, -9.84], [-4.422, 4.826, -9.804], [-2.278, 3.19, -9.72], [-6.384, 3.082, -9.621], [-0.029, 6.087, -7.651], [-2.176, 1.552, -7.616], [-6.532, 1.488, -7.547], [-4.343, 0.044, -7.543], [-4.336, 4.599, -5.42], [0.0, 4.599, -5.42], [-2.168, 3.066, -5.42], [-6.504, 3.066, -5.42], [-2.168, 1.533, -3.252], [-6.504, 1.533, -3.252], [0.0, 0.0, -3.252], [-4.336, 0.0, -3.252], [0.0, 4.599, -1.084], [-4.336, 4.599, -1.084], [-6.504, 3.066, -1.084], [-2.168, 3.066, -1.084], [-6.504, 1.533, 1.084], [-2.168, 1.533, 1.084], [-4.336, 0.0, 1.084], [0.0, 0.0, 1.084], [-4.336, 4.599, 3.252], [0.0, 4.599, 3.252], [-2.168, 3.066, 3.252], [-6.504, 3.066, 3.252], [-2.168, 1.533, 5.42], [-6.504, 1.533, 5.42], [0.0, 0.0, 5.42], [-4.336, 0.0, 5.42], [-6.502, 3.075, 7.563], [-4.328, 4.552, 7.554], [-2.139, 3.059, 7.628], [-8.646, 4.628, 7.64], [-4.513, -0.048, 9.67], [-8.518, 0.098, 9.791], [-2.215, 1.374, 9.73], [-6.404, 1.762, 9.853], [-5.145, 5.171, 12.217], [-8.453, 5.215, 12.315], [-2.438, 2.096, 12.552], [-5.583, 2.066, 12.6], [-8.168, 2.032, 12.923], [-2.495, 5.189, 12.961], [-6.82, 3.792, 14.08], [-6.784, 0.386, 14.229], [-4.012, 3.575, 14.196], [-4.001, 0.638, 14.271], [-0.99, 3.625, 14.273], [-1.03, 0.581, 14.391], [-5.412, 2.118, 15.582], [-8.263, 2.114, 15.682], [-2.508, 5.196, 15.692], [-2.504, 2.131, 15.714], [-8.277, 5.181, 15.702], [-5.38, 5.184, 15.642], [-6.842, 3.67, 17.091], [-6.837, 0.595, 17.1], [-3.953, 3.661, 17.097], [-3.958, 0.635, 17.121], [-1.054, 3.668, 17.169], [-1.056, 0.618, 17.182], [-2.449, 5.223, 18.698], [-8.253, 5.21, 18.731], [-5.346, 5.215, 18.672], [-2.461, 2.151, 18.74], [-8.228, 2.142, 18.697], [-5.362, 2.146, 18.658], [-3.845, 3.694, 20.162], [-0.942, 3.69, 20.209], [-6.727, 3.655, 20.178], [-3.847, 0.599, 20.158], [-0.945, 0.596, 20.199], [-6.733, 0.62, 20.167], [-5.269, 2.132, 21.661], [-2.367, 2.135, 21.641], [-8.162, 2.126, 21.706], [-5.266, 5.2, 21.612], [-2.381, 5.203, 21.688], [-8.158, 5.198, 21.684]]}}, {"contact_face": "(110)", "contact_strains_percent": [2.8, 2.8], "area_angstrom2": 53.2, "formula": "Ga24Sb22V51", "electron_barrier_eV": 0.12, "hole_barrier_eV": 0.41, "interface_energy_J_per_m2": 0.75, "depth_of_the_deepest_atom_whose_bonding_differs_from_the_bulks_angstrom": 4.4, "k_mesh": [4, 4, 1], "largest_force_eV_per_angstrom": 0.088, "relaxation_settled": true, "thickest_mixed_layer_angstrom": 0.4, "contact_atoms": 51, "contact_atoms_over_3.6_angstrom_from_the_semiconductors": 27, "structure_from_the_learned_potential": {"lattice_angstrom": [[4.336, 6.132, 0.0], [-4.336, 6.132, 0.0], [0.038, 4.363, 36.812]], "species": ["V", "V", "V", "V", "V", "V", "V", "V", "Sb", "Sb", "V", "V", "V", "V", "V", "Ga", "Ga", "Ga", "Ga", "Sb", "Sb", "Sb", "Sb", "Ga", "Ga", "Sb", "Sb", "Ga", "Ga", "Sb", "Sb", "Ga", "Ga", "Sb", "Sb", "Ga", "Ga", "Sb", "Sb", "Ga", "Ga", "Sb", "Sb", "Ga", "Ga", "Sb", "Sb", "Ga", "Ga", "Ga", "Ga", "Sb", "Sb", "Sb", "Sb", "Ga", "Ga", "V", "V", "V", "Ga", "V", "V", "V", "Ga", "V", "V", "V", "V", "V", "V", "V", "V", "V", "V", "V", "V", "V", "V", "V", "V", "V", "V", "V", "V", "V", "V", "V", "V", "V", "V", "V", "V", "V", "V", "V", "V"], "cartesian_positions_angstrom": [[2.16, 6.349, -14.639], [-2.13, 6.348, -14.636], [2.183, 3.107, -14.549], [-2.155, 3.108, -14.549], [0.016, 10.862, -14.451], [0.014, 4.693, -14.464], [0.016, 7.811, -14.468], [0.016, 1.701, -14.347], [2.236, 4.808, -12.519], [-2.205, 4.81, -12.516], [0.017, 6.198, -12.428], [-2.017, 7.808, -12.384], [2.051, 7.807, -12.382], [0.017, 9.247, -12.25], [0.016, 3.127, -12.158], [0.019, 0.666, -11.61], [0.011, 7.523, -10.412], [-2.217, 9.008, -10.043], [2.236, 9.015, -10.045], [0.011, 4.701, -9.78], [0.004, 10.829, -9.761], [-2.18, 7.716, -7.641], [2.191, 7.719, -7.643], [0.007, 6.207, -7.548], [0.005, 0.038, -7.535], [0.0, 10.731, -5.42], [0.0, 4.599, -5.42], [-2.168, 9.198, -5.42], [-2.168, 3.066, -5.42], [-2.168, 7.665, -3.252], [2.168, 7.665, -3.252], [0.0, 0.0, -3.252], [0.0, 6.132, -3.252], [0.0, 10.731, -1.084], [0.0, 4.599, -1.084], [-2.168, 9.198, -1.084], [-2.168, 3.066, -1.084], [-2.168, 7.665, 1.084], [2.168, 7.665, 1.084], [-4.336, 6.132, 1.084], [0.0, 6.132, 1.084], [0.0, 10.731, 3.252], [0.0, 4.599, 3.252], [2.168, 3.066, 3.252], [-2.168, 3.066, 3.252], [-2.168, 7.665, 5.42], [2.168, 7.665, 5.42], [-4.336, 6.132, 5.42], [0.0, 6.132, 5.42], [-2.15, 9.227, 7.543], [2.148, 9.195, 7.569], [-0.012, 4.588, 7.612], [0.011, 10.764, 7.628], [2.189, 7.713, 9.803], [-2.141, 7.842, 9.836], [-0.028, 5.893, 9.9], [0.052, 11.968, 9.99], [0.082, 1.504, 11.904], [0.021, 7.602, 11.914], [-2.2, 6.029, 11.93], [-0.038, 4.464, 12.054], [2.116, 9.104, 12.077], [-2.082, 9.184, 12.1], [0.096, 10.543, 12.119], [2.276, 5.934, 12.164], [-2.124, 7.553, 13.989], [0.04, 12.173, 14.016], [-2.102, 4.557, 14.037], [0.052, 9.095, 14.069], [2.213, 7.641, 14.094], [0.064, 6.127, 14.093], [0.04, 2.89, 14.096], [2.198, 4.432, 14.194], [-2.127, 9.079, 16.15], [2.21, 6.043, 16.131], [0.05, 7.576, 16.123], [0.049, 1.416, 16.125], [2.222, 9.135, 16.14], [0.056, 10.655, 16.135], [0.046, 4.517, 16.121], [-2.115, 6.044, 16.097], [2.212, 4.509, 18.204], [2.216, 7.573, 18.206], [0.052, 9.098, 18.184], [0.047, 2.98, 18.198], [-2.113, 4.506, 18.182], [0.051, 12.186, 18.172], [0.049, 6.034, 18.195], [-2.116, 7.577, 18.192], [2.216, 6.046, 20.234], [2.222, 9.095, 20.244], [0.053, 10.624, 20.245], [0.05, 4.5, 20.316], [-2.114, 6.045, 20.234], [0.052, 1.454, 20.272], [0.05, 7.576, 20.285], [-2.121, 9.097, 20.245]]}, "structure_relaxed_in_r2scan": {"lattice_angstrom": [[4.336, 6.132, 0.0], [-4.336, 6.132, 0.0], [0.033, 4.47, 36.675]], "species": ["V", "V", "V", "V", "V", "V", "V", "V", "Sb", "Sb", "V", "V", "V", "V", "V", "Ga", "Ga", "Ga", "Ga", "Sb", "Sb", "Sb", "Sb", "Ga", "Ga", "Sb", "Sb", "Ga", "Ga", "Sb", "Sb", "Ga", "Ga", "Sb", "Sb", "Ga", "Ga", "Sb", "Sb", "Ga", "Ga", "Sb", "Sb", "Ga", "Ga", "Sb", "Sb", "Ga", "Ga", "Ga", "Ga", "Sb", "Sb", "Sb", "Sb", "Ga", "Ga", "V", "V", "V", "Ga", "V", "V", "V", "Ga", "V", "V", "V", "V", "V", "V", "V", "V", "V", "V", "V", "V", "V", "V", "V", "V", "V", "V", "V", "V", "V", "V", "V", "V", "V", "V", "V", "V", "V", "V", "V", "V"], "cartesian_positions_angstrom": [[2.086, 6.309, -14.731], [-2.071, 6.32, -14.721], [2.172, 3.057, -14.517], [-2.146, 3.06, -14.524], [0.018, 10.914, -14.488], [0.013, 4.633, -14.474], [0.02, 7.804, -14.521], [0.002, 1.602, -14.356], [2.322, 4.866, -12.54], [-2.296, 4.863, -12.536], [0.01, 6.128, -12.511], [-2.041, 7.834, -12.428], [2.072, 7.838, -12.424], [0.013, 9.238, -12.095], [0.013, 3.194, -12.146], [0.015, 0.837, -11.323], [0.015, 7.395, -10.462], [-2.183, 9.064, -10.086], [2.207, 9.061, -10.085], [0.012, 4.709, -9.784], [0.013, 10.906, -9.738], [-2.17, 7.743, -7.67], [2.177, 7.744, -7.669], [0.004, 6.196, -7.519], [0.003, 0.074, -7.494], [0.0, 10.731, -5.42], [0.0, 4.599, -5.42], [-2.168, 9.198, -5.42], [-2.168, 3.066, -5.42], [-2.168, 7.665, -3.252], [2.168, 7.665, -3.252], [0.0, 0.0, -3.252], [0.0, 6.132, -3.252], [0.0, 10.731, -1.084], [0.0, 4.599, -1.084], [-2.168, 9.198, -1.084], [-2.168, 3.066, -1.084], [-2.168, 7.665, 1.084], [2.168, 7.665, 1.084], [-4.336, 6.132, 1.084], [0.0, 6.132, 1.084], [0.0, 10.731, 3.252], [0.0, 4.599, 3.252], [2.168, 3.066, 3.252], [-2.168, 3.066, 3.252], [-2.168, 7.665, 5.42], [2.168, 7.665, 5.42], [-4.336, 6.132, 5.42], [0.0, 6.132, 5.42], [-2.146, 9.23, 7.565], [2.144, 9.182, 7.59], [-0.018, 4.589, 7.61], [0.018, 10.766, 7.621], [2.194, 7.68, 9.806], [-2.141, 7.87, 9.885], [-0.065, 5.891, 9.898], [0.106, 11.999, 9.97], [0.044, 1.55, 11.896], [0.034, 7.603, 11.91], [-2.227, 6.007, 11.974], [-0.03, 4.442, 12.051], [2.104, 9.098, 12.077], [-2.049, 9.168, 12.196], [0.11, 10.55, 12.12], [2.267, 5.93, 12.2], [-2.116, 7.529, 13.99], [0.048, 12.183, 13.992], [-2.106, 4.533, 14.009], [0.062, 9.062, 14.059], [2.201, 7.617, 14.134], [0.059, 6.103, 14.112], [0.037, 2.886, 14.105], [2.188, 4.423, 14.236], [-2.138, 9.047, 16.129], [2.19, 6.01, 16.11], [0.06, 7.57, 16.106], [0.045, 1.362, 16.074], [2.229, 9.131, 16.104], [0.051, 10.634, 16.073], [0.04, 4.482, 16.079], [-2.093, 6.014, 16.038], [2.212, 4.497, 18.121], [2.204, 7.57, 18.159], [0.052, 9.108, 18.1], [0.049, 2.947, 18.143], [-2.119, 4.478, 18.065], [0.058, 12.178, 18.042], [0.044, 6.027, 18.138], [-2.105, 7.583, 18.102], [2.205, 6.087, 20.091], [2.228, 9.102, 20.119], [0.055, 10.655, 20.099], [0.045, 4.533, 20.201], [-2.104, 6.083, 20.078], [0.049, 1.474, 20.134], [0.041, 7.623, 20.17], [-2.131, 9.12, 20.118]]}}], "notes_on_the_results": {"notes": ["at electron barriers under 0.20 eV the Fermi level is inside r²SCAN's own conduction band, whose electrons may hold the barrier up", "the search could add or remove atoms at the chemical potentials given, as if from a reservoir, and the interface energy includes what that gained; had the two crystals been their only source, with pure elements left over, the same cells would give 0.69 J/m², or less if those elements reacted in turn", "the calculated gap is 0.2 to 0.4 eV narrower than the measured one"]}, "run_times": ["structure search with the learned potential PET-MAD, 4 runs (97 to 106 atoms): 586 to 700 s each on 16 vCPUs (AMD EPYC).", "r²SCAN relaxation in our DFT code, 2 runs (97 to 106 atoms): 124 to 172 s each on 16 vCPUs (AMD EPYC).", "r²SCAN single point in our DFT code (106 atoms): 579 s on 16 vCPUs (AMD EPYC).", "r²SCAN single point in our DFT code (97 atoms): 137 s on 16 vCPUs (AMD EPYC)."]}